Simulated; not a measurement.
{"formula": "ScMnIn5", "space_group": "P4/mmm", "property": "magnetic ground state among collinear orders", "method": {"name": "r²SCAN", "program": "dft", "known_error": "On metals of V to Ni other than oxides and halides in our tests, it told rightly whether a magnet has a net moment or is an antiferromagnet in 82 of 96, made strong magnets' net moments 14% too large on average, and gave moments to 13 of 22 that have no magnetic order. Its competing phases and elements may have used any of our builds. Put on one zero, their energies agreed within 0.13 meV per atom in nine of ten, but about one magnetic run in fifty ended in another state."}, "notes": ["The moments are spins alone, and a site's is that within a sphere whose radius is about 0.4 of its atom's shortest bond.", "Plain r²SCAN's moments in the antiferromagnetic metals that we tested were about right where the measured ones are large, but 1 to 2 μB too high where those are about 2 μB or less. Plain r²SCAN also gives moments, small or large, to many metals that have no magnetic order."], "caution": "Some of these results are doubtful; see the notes after them.", "structure": {"cell": {"a": 4.637, "c": 7.362}, "sites": [["Sc", "1a", 0, 0, 0], ["Mn", "1b", 0, 0, 0.5], ["In", "1c", 0.5, 0.5, 0], ["In", "4i", 0, 0.5, 0.2918]], "relaxed_in": "r²SCAN", "starting_structure": "a calculated one from the Alexandria database"}, "values": {"magnetic_order": "antiferromagnetic", "kind_of_order_is_decided_in_this_method": true, "net_moment_μB_per_formula_unit": 0.0, "site_moments_μB": {"Sc": [0.25, -0.25], "Mn": [3.61, -3.61]}, "list_of_orders": [{"order": "the ground state's order (spins opposed in all of the Mn–Mn pairs at 4.65 Å and none at 7.34 Å)", "energy_meV_per_magnetic_atom": -69}, {"order": "spins opposed in half of the Mn–Mn pairs at 4.65 Å and none at 7.34 Å", "energy_meV_per_magnetic_atom": -39}, {"order": "spins opposed in all of the Mn–Mn pairs at 4.65 Å and all at 7.34 Å", "energy_meV_per_magnetic_atom": -29}, {"order": "spins opposed in none of the Mn–Mn pairs at 4.65 Å and all at 7.34 Å", "energy_meV_per_magnetic_atom": -2.5}, {"order": "parallel spins", "energy_meV_per_magnetic_atom": 0}]}, "ground_state": {"method": "r²SCAN", "program": "dft", "energy_above_hull_meV_per_atom": 5}, "notes_on_the_results": {"notes": ["By their coarse meshes of k-points, the list's energies can be several meV off.", "Spins are opposed in all of the Mn–Mn pairs at 4.64 Å and in none at 6.56 Å. The spins form alternating (110) layers, 3.3 Å apart.", "This is the lowest state found from six collinear starts. The list's distances and energies, per Mn, are from rougher runs with fewer k-points, on the structure relaxed from parallel spins. With the two compared states relaxed and with the full k-points, this state lies 81 meV per Mn below parallel spins. The list leaves out further states, from +37 up."]}}